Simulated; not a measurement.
{"material": "GaN with Li on 8.33% of the cation sites and Hf on 16.7% of the cation sites, stress-free", "series": ["GaN with 4 Li on cation sites and 8 X on cation sites, in a cell of 48 formula units, stress-free: the element X changes", "GaN with n Li on cation sites and 2n Hf on cation sites, in a cell of 48 formula units, stress-free: the number n changes"], "method": "Plane-wave PAW DFT in our DFT code, with static nuclei, in a neutral periodic cell of 48 formula units, Ga36Hf8Li4N48. Structures were searched with the learned potential PET-MAD, which also proposed the steps, and relaxed on r²SCAN+rVV10's forces at the k-point (¼, ¼, ¼). Values in r²SCAN, PBEsol and LDA are each relaxed again in that functional, on its own lattice, and HSE06's are single points on the r²SCAN+rVV10 structures. Energies, gaps and charges are taken on four k-points that include Γ, after a search for lower electronic states, which also tries spin in the main method, and in the others if the gap is narrow. A gap is between the last filled and the first empty level there, a defect's included. The smooth cutoff is centred at 570 eV, or 510 eV in HSE06. The cell's size and c/a are free, and it keeps its hexagonal shape. The cations are in one fixed quasi-random arrangement. Coordinations are Hoppe's effective ones, with their weighted bond lengths. The dopants' and vacancies' sites aren't searched again in the reversed state, so it can differ in energy. Uniform reversal is a climbing elastic band on which the columns of atoms along c are held in step. The atoms are otherwise free. A barrier is its top over the starting state. That top wasn't tested for a second unstable direction, so a lower way may lie beside it. The polarisation is half the charge that a reversal moves along c, by Berry phases. Those phases, and the images' and the reversed state's energies, are at (¼, ¼, ¼). The steepest slope is the field along c at which the band's own path would run downhill throughout. Nothing is relaxed in a field, so it only estimates the intrinsic coercive field. Real films switch by nuclei and moving walls, at lower fields. The free path holds no atoms, and its barrier depends on the cell's size. It was searched with PET-MAD, on which its way between the saddles rests. The other methods have only the saddle that is highest in the main one.", "known_errors": ["The checks against measurements give mean differences, for r²SCAN+rVV10 unless another method is named. Our marks were set beforehand. A value's is in brackets, and changes between compositions or stresses have to be within 50% of their size, with 80% going the right way.", "The polarisation, against the remanent one of AlScN, AlBN, AlYN, AlGdN, GaScN and ZnMgO films: 7% off on 15 values (mark 10%); the changes are 37% off; 6 of 6 go the right way. This met our marks.", "The steepest slope of a uniform reversal's energy against its polarisation, in stress-free cells, against alloy films' coercive fields: 4.0 times as large on 9 values (mark 50%). This missed our marks. In clamped AlScN it's 6 times. Films switch by nuclei and moving walls.", "That slope's relative changes, against those of coercive fields: the changes are 39% off; 12 of 14 go the right way. This met our marks.", "Barriers have no measured values. Other dopants weren't checked, nor the effects of vacancies.", "VASP's r²SCAN+rVV10 differs by 1% on 6 barriers (of 228 meV per formula unit on average).", "In undoped crystals, on 24 barriers (of 409 meV per formula unit on average), the differences from the RPA are 3% for r²SCAN+rVV10, 4% for r²SCAN, 8% for PBEsol, 4% for LDA and 2% for HSE06.", "The free path is searched twice, the second time harder, and the lower sound one is kept. ", "Our DFT code warns that the Berry phases' mesh is coarse, but 2×2×4 k-points changed 7 polarisations by 0.2% at most.", "Another quasi-random arrangement of the dopants changed 12 uniform barriers by 4% on average, and 19 meV per formula unit at most."], "starting_state": {"r²SCAN+rVV10": {"a_A": 3.257, "c_A": 5.179, "c_over_a": 1.59, "mean_u": 0.3821, "least_and_most_buckling_of_a_column_A": [0.49, 0.72], "volume_per_cation_site_A3": 23.79, "by_element": {"Ga": {"coordination": 3.9, "bond_A": 1.95, "bader_charge_e": 1.65}, "Hf": {"coordination": 4.0, "bond_A": 2.041, "bader_charge_e": 2.33}, "Li": {"coordination": 3.9, "bond_A": 2.064, "bader_charge_e": 0.88}, "N": {"coordination": 3.9, "bond_A": 1.972, "bader_charge_e": -1.7}}}, "gap_eV": {"r²SCAN+rVV10": 1.55, "HSE06": 2.37}}, "uniform_reversal": {"by the layered hexagonal structure": {"motion": "Each buckled layer flattens, and buckles the other way.", "barrier_meV_per_formula_unit": {"r²SCAN+rVV10": 263.4, "r²SCAN": 272.7, "PBEsol": 245.3, "LDA": 251.7, "HSE06": 266.4}, "polarisation_uC_per_cm2": {"r²SCAN+rVV10": 123.7, "r²SCAN": 123.6, "PBEsol": 123.6, "LDA": 125.7}, "steepest_slope_as_a_field_there_and_back_MV_per_cm": {"r²SCAN+rVV10": [22.6, 24.3], "r²SCAN": [23.2, 24.4], "PBEsol": [21.0, 22.6], "LDA": [21.6, 23.5]}, "reversed_state's_energy_meV_per_formula_unit": {"r²SCAN+rVV10": 2.6, "r²SCAN": 2.5, "PBEsol": 2.2, "LDA": 2.4}, "r²SCAN+rVV10": {"anions'_mean_travel_against_the_cations_A": 1.22, "effective_charge_of_an_anion_over_that_travel_e": -3.01, "images": {"charge_switched_uC_per_cm2": [0.0, 7.1, 17.7, 33.4, 56.9, 88.9, 125.8, 160.3, 191.0, 214.0, 229.4, 240.0, 247.5], "energy_meV_per_formula_unit": [0.0, 11.5, 44.4, 96.8, 164.3, 232.8, 263.3, 236.4, 172.2, 103.6, 48.5, 13.7, 2.6], "largest_force_left_eV_per_A": 0.08}}, "top": {"r²SCAN+rVV10": {"a_A": 3.398, "c_A": 4.598, "c_over_a": 1.353, "mean_u": 0.5015, "least_and_most_buckling_of_a_column_A": [-0.01, 0.0], "volume_per_cation_site_A3": 22.99, "by_element": {"Ga": {"coordination": 3.8, "bond_A": 1.97, "bader_charge_e": 1.69}, "Hf": {"coordination": 4.5, "bond_A": 2.088, "bader_charge_e": 2.37}, "Li": {"coordination": 4.3, "bond_A": 2.11, "bader_charge_e": 0.88}, "N": {"coordination": 3.9, "bond_A": 2.0, "bader_charge_e": -1.73}}}, "gap_eV": {"r²SCAN+rVV10": 1.38, "HSE06": 2.1}}}}, "lowest_free_path_found": {"search": "PET-MAD relaxed 10 paths, towards 1 reversed state. The one that was kept, by its r²SCAN+rVV10 top, began as the route by the layered hexagonal structure, taken by single columns. It has 15 high summits in PET-MAD, of which r²SCAN+rVV10 refined 2.", "barrier_meV_per_formula_unit": {"r²SCAN+rVV10": 81.6, "r²SCAN": 77.1, "PBEsol": 76.2, "LDA": 81.5, "HSE06": 73.6}, "r²SCAN+rVV10": {"barrier_eV_per_cell": 3.92, "barrier_over_the_lowest_uniform_one": 0.31, "columns_at_the_top": {"under a fifth of the way": 18, "on their way": 1, "over four fifths of the way": 5}}, "top": {"r²SCAN+rVV10": {"a_A": 3.274, "c_A": 5.216, "c_over_a": 1.593, "mean_u": 0.4371, "least_and_most_buckling_of_a_column_A": [-0.63, 0.75], "volume_per_cation_site_A3": 24.2, "by_element": {"Ga": {"coordination": 3.8, "bond_A": 1.944, "bader_charge_e": 1.66}, "Hf": {"coordination": 3.9, "bond_A": 2.04, "bader_charge_e": 2.34}, "Li": {"coordination": 3.8, "bond_A": 2.062, "bader_charge_e": 0.88}, "N": {"coordination": 3.8, "bond_A": 1.967, "bader_charge_e": -1.71}}}, "gap_eV": {"r²SCAN+rVV10": 1.57, "HSE06": 2.41}}}, "changes": {"from": "GaN, stress-free", "the barrier to uniform reversal by the layered hexagonal structure, in meV per formula unit": {"r²SCAN+rVV10": -226.8, "r²SCAN": -222.7, "PBEsol": -222.8, "LDA": -235.3, "HSE06": -223.3, "methods_agree_on_the_sign": "yes"}, "the barrier on the lowest free path found, in meV per formula unit": {"r²SCAN+rVV10": -44.6, "r²SCAN": -42.9, "PBEsol": -42.3, "LDA": -45.1, "HSE06": -42.8, "methods_agree_on_the_sign": "yes"}, "the polarisation that reverses by the layered hexagonal structure, in μC/cm²": {"r²SCAN+rVV10": -10.5, "r²SCAN": -9.9, "PBEsol": -10.1, "LDA": -10.9, "methods_agree_on_the_sign": "yes"}}, "r²SCAN+rVV10_structure_at_the_top_by_the_layered_hexagonal_structure": {"cell_A": [[10.193, 0.0, 0.0], [0.0, 11.77, 0.0], [0.0, 0.0, 9.196]], "fractional_positions": {"Ga": "0.9965 0.0025 0.9703; 0.1620 0.2525 0.9486; 0.0042 0.1647 0.2225; 0.1668 0.4117 0.2148; 0.9946 0.0011 0.4698; 0.1626 0.2527 0.4914; 0.9972 0.1668 0.7176; 0.1605 0.4198 0.7225; 0.9993 0.4982 0.9635; 0.0064 0.6709 0.2278; 0.1625 0.9174 0.2251; 0.9964 0.5022 0.4761; 0.1674 0.7482 0.4695; 0.9939 0.6715 0.7129; 0.1565 0.9127 0.7143; 0.3270 0.1716 0.2267; 0.4973 0.4118 0.2232; 0.5025 0.2495 0.4795; 0.3307 0.5037 0.9734; 0.5015 0.7382 0.0006; 0.4984 0.9169 0.2245; 0.5019 0.7442 0.4406; 0.5043 0.9027 0.7164; 0.8391 0.2503 0.9620; 0.6695 0.1630 0.2317; 0.6705 0.9966 0.4696; 0.8356 0.2495 0.4782; 0.6722 0.1632 0.7119; 0.8333 0.4208 0.7197; 0.6684 0.5092 0.9857; 0.8316 0.7410 0.9929; 0.8399 0.9137 0.2286; 0.6701 0.5070 0.4547; 0.8280 0.7449 0.4490; 0.6690 0.6759 0.7203; 0.8376 0.9103 0.7116", "Hf": "0.1667 0.7436 0.9693; 0.3296 0.0019 0.9562; 0.5026 0.2509 0.9664; 0.3339 0.0029 0.4836; 0.5067 0.4238 0.7174; 0.3263 0.5052 0.4630; 0.6749 0.9922 0.9714; 0.8363 0.4136 0.2206", "Li": "0.3301 0.1751 0.7143; 0.3332 0.6718 0.2201; 0.3369 0.6723 0.7174; 0.6654 0.6715 0.2207", "N": "0.0006 0.0027 0.2216; 0.1624 0.2493 0.2218; 0.9988 0.1655 0.4736; 0.1528 0.4154 0.4703; 0.9956 0.0022 0.7200; 0.1535 0.2556 0.7197; 0.9990 0.1671 0.9683; 0.1657 0.4175 0.9692; 0.0084 0.5042 0.2207; 0.1613 0.7588 0.2127; 0.9996 0.6657 0.4690; 0.1575 0.9159 0.4717; 0.9958 0.5032 0.7206; 0.1546 0.7535 0.7272; 0.9928 0.6573 0.9733; 0.1575 0.9224 0.9688; 0.3298 0.0043 0.2208; 0.5028 0.2453 0.2163; 0.3341 0.1774 0.4667; 0.5102 0.4148 0.4776; 0.3325 0.9920 0.7182; 0.5138 0.2490 0.7307; 0.3252 0.1737 0.9761; 0.5011 0.4238 0.9641; 0.3338 0.4842 0.2286; 0.5023 0.7608 0.2211; 0.3305 0.6740 0.4656; 0.5076 0.9177 0.4681; 0.3260 0.4920 0.7099; 0.5069 0.7489 0.7217; 0.3376 0.6605 0.9742; 0.4992 0.9106 0.9730; 0.6698 0.9999 0.2167; 0.8354 0.2402 0.2252; 0.6675 0.1643 0.4718; 0.8323 0.4162 0.4653; 0.6712 0.9984 0.7257; 0.8321 0.2529 0.7168; 0.6793 0.1666 0.9734; 0.8336 0.4141 0.9765; 0.6589 0.4906 0.2185; 0.8426 0.7521 0.2247; 0.6667 0.6652 0.4795; 0.8326 0.9157 0.4668; 0.6796 0.5083 0.7237; 0.8353 0.7523 0.7191; 0.6691 0.6672 0.9634; 0.8448 0.9066 0.9747"}}, "run_times": ["one route's r²SCAN+rVV10 relaxations and elastic bands in our DFT code, with starts and steps from PET-MAD (96 atoms): 987 s on 8 vCPUs (AMD EPYC 9755).", "a search for paths with PET-MAD, and its r²SCAN+rVV10 saddles in our DFT code, 2 runs (96 atoms): 3,001 to 5,655 s each on 16 vCPUs (AMD EPYC 9755, Intel Xeon 6975P-C).", "r²SCAN+rVV10 single points in our DFT code, with a search for lower electronic states and Bader charges (96 atoms): 1,194 s on 8 vCPUs (AMD EPYC 9755).", "the phases, bands and saddle relaxed again in r²SCAN, in our DFT code, with steps from PET-MAD (96 atoms): 1,081 s on 8 vCPUs (AMD EPYC 9755).", "r²SCAN single points in our DFT code, with a search for lower electronic states (96 atoms): 598 s on 8 vCPUs (AMD EPYC 9755).", "the phases, bands and saddle relaxed again in PBEsol, in our DFT code, with steps from PET-MAD (96 atoms): 543 s on 8 vCPUs (AMD EPYC 9755).", "PBEsol single points in our DFT code, with a search for lower electronic states (96 atoms): 259 s on 8 vCPUs (AMD EPYC 9755).", "the phases, bands and saddle relaxed again in LDA, in our DFT code, with steps from PET-MAD (96 atoms): 743 s on 8 vCPUs (AMD EPYC 9755).", "LDA single points in our DFT code, with a search for lower electronic states (96 atoms): 142 s on 8 vCPUs (AMD EPYC 9755).", "HSE06 single points in our DFT code, with a search for lower electronic states (96 atoms): 113 s on one H100.", "r²SCAN+rVV10 single points in our DFT code, with a search for lower electronic states and Berry phases (96 atoms): 625 s on 8 vCPUs (AMD EPYC 9755).", "r²SCAN single points in our DFT code, with a search for lower electronic states and Berry phases (96 atoms): 825 s on 8 vCPUs (AMD EPYC 9755).", "PBEsol single points in our DFT code, with a search for lower electronic states and Berry phases (96 atoms): 166 s on 8 vCPUs (AMD EPYC 9755).", "LDA single points in our DFT code, with a search for lower electronic states and Berry phases (96 atoms): 192 s on 8 vCPUs (AMD EPYC 9755)."]}